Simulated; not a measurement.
{"step": "MoO2Br2* + SiH3* → MoO2Br* + SiH3Br*", "face": "tetragonal MoSi₂(110)", "about": "Part of a network of reactions for the thermal atomic layer deposition of MoSi2 on itself. The slab was cut from the crystal at rev-vdW-DF2's lattice (a = 3.215, c = 7.867 Å), and is 6.8 Å thick, with its lowest 50% of atoms held and Mo and Si outermost. In rev-vdW-DF2 its surface energy is 8% above that of the lowest face that was tried, (112), at chemical potentials midway between those of the film's equilibria with its two neighbouring solids. In rev-vdW-DF2's tests of this slab with Cl, CO and an adatom, a finer k-mesh than the energies' moved an energy of adsorption by up to 0.005 eV (0.2%), a wider cell (where the site was the same) by 0.007 eV (0.3%), and more held layers by 0.04 eV (2.1%), where the percentages are of those energies' mean size. The film is taken to be this form of the crystal, though it may grow in another, or be amorphous.", "method": "Plane-wave PAW DFT in our DFT code. rev-vdW-DF2 made the structures and vibrations, from starts that learned potentials proposed, and r²SCAN+rVV10, optB88-vdW and RPBE are single points on those structures. optB88-vdW is close kin to rev-vdW-DF2, so their agreement shows little, and RPBE has no dispersion, so it binds large fragments too weakly. A star marks what is adsorbed. Each fragment is alone in its cell on a clean face, where a film that grows is crowded and rough. Energies are electronic, with no zero-point energy unless they say so. The slab is Mo28Si56, with its lowest 42 atoms held, in a cell of 1.25 nm² by 22.5 Å, with a dipole correction. Its k-mesh is 2×2 shifted for structures and 3×3 for energies, which are extrapolated from a Gaussian smearing of 0.2 eV. Each energy had a search for lower electronic states. rev-vdW-DF2's also tested for a magnet, and the other methods have spin only where it found one. Wavenumbers are with the slab held still, so by the reduced mass the stretch of a bond to one of its atoms is too low, by up to about half where that atom is much the lighter. Reactants and products are each at their lowest found, and apart, from runs that aren't among those timed here. For a metal complex that any cycle doses, a whole silane, H2, O2, O3 and N2O, that is only among the forms in which it lands from the gas. Atoms count as bonded within 1.22 times the sum of their covalent radii plus 0.1 Å, and hollows of different stacking aren't told apart.", "search": "The learned potential PET-MAD began 18 scans and 40 guesses with the bonds half made, and refined the lowest, which it also tried at 24 other places. Another learned potential climbed from 32 copies of the lowest tops. DFT tried 2 of the lowest paths, and a lower one may exist. Moves between sites and conformers are taken to be faster than the step. One calculator jumped between all these structures, which is the likely cause of any warning on its trajectory's energy.", "known_errors": ["Against 15 barriers of small molecules on Ru, Rh, Ir and NiAl, derived from measurements (three are those of functionals that match molecular beams, one of them RPBE), the mean absolute error was 0.41 eV (46% of the mean size) in rev-vdW-DF2, 0.50 (55%) in r²SCAN+rVV10, 0.35 (39%) in optB88-vdW and 0.16 (18%) in RPBE. On average rev-vdW-DF2 put the 7 from the gas 0.56 eV (77%) too low, the 5 splittings on the surface 0.29 eV (31%) too low and the 3 recombinations 0.28 eV (22%) too high. In rev-vdW-DF2, 29 differences between them of over 0.2 eV (0.87 on average) were 58% off, and 86% had the right sign. So rev-vdW-DF2 missed our pass mark (0.2 eV and 25%, with differences under 50% off and 85% right in sign). RPBE met it. Trends between faces are barely tested. No measured case had a halogen, a precursor or a large ligand, or was on Mo or a silicide.", "In all 26 whole reactions that were checked against tabulated enthalpies (of metal halides, carbonyls and RuO₄), all four methods put the way from the gaseous precursor to the film too far uphill, by a mean 1.6 to 1.9 eV a molecule (47% to 57% of the mean size). Their spread doesn't show this error, and how it's shared among the steps is unknown.", "A random 162 steps were searched again on PET-MAD alone, about three times as hard and from another seed. In rev-vdW-DF2 its top was over 0.1 eV lower (about 14% of a typical barrier) in 24, and that much higher in 11. Only 10 of the lower ones were converged saddles that lead to the products, and those were at most 0.5 eV lower.", "As a test of the program alone, VASP made r²SCAN+rVV10 single points on the same structures for 1099 steps of smaller fragments without spin. Its barriers differed from our DFT code's by a mean 0.004 eV (0.6% of their mean size), and by at most 0.03."], "outcome": "The top is a saddle that was converged on DFT's forces, with a negative curvature along its mode. DFT relaxations from its two sides gave the structures before and after it. Those could stop at 0.05 eV/Å, so either may be a shelf and no true minimum.", "top_above_the_reactants_eV": {"rev-vdW-DF2": 0.66, "r²SCAN+rVV10": 0.83, "optB88-vdW": 0.68, "RPBE": 0.59, "range": "0.24 eV, 35% of their mean size (0.17 eV without RPBE)"}, "reaction_energy_eV": {"rev-vdW-DF2": 0.17, "r²SCAN+rVV10": 0.28, "optB88-vdW": 0.22, "RPBE": 0.11, "range": "0.17 eV, 87% of their mean size (0.11 eV without RPBE)", "signs": "agree"}, "rates": {"about": "By transition-state theory, at kT/h over the highest in free energy of the top and the two sides, with no tunnelling, diffusion or count of equivalent paths. Where two fragments meet, a constant is per site, and is to be multiplied by both coverages. The adsorbate's atoms vibrate harmonically on a rigid slab, with imaginary modes and those under 50 cm⁻¹ raised to that, which understates the entropy of what is loosely bound.", "°C": [200, 300, 400], "forward": {"rev-vdW-DF2_zero_point_change_to_the_top_eV": 0.0, "rev-vdW-DF2_prefactor_over_the_top_at_300_°C_per_s": "2.4e+13", "log10_rate_constant_per_s": {"rev-vdW-DF2": [6.3, 7.6, 8.5], "r²SCAN+rVV10": [4.6, 6.1, 7.2], "optB88-vdW": [6.1, 7.4, 8.3], "RPBE": [7.0, 8.2, 9.0], "range": [2.4, 2.1, 1.8], "range_without_RPBE": [1.7, 1.5, 1.3]}}, "backward": {"rev-vdW-DF2_zero_point_change_to_the_top_eV": 0.01, "rev-vdW-DF2_prefactor_over_the_top_at_300_°C_per_s": "4.9e+12", "log10_rate_constant_per_s": {"rev-vdW-DF2": [7.3, 8.3, 8.9], "r²SCAN+rVV10": [6.7, 7.8, 8.5], "optB88-vdW": [7.5, 8.5, 9.1], "RPBE": [7.3, 8.3, 8.9], "range": [0.8, 0.7, 0.6], "range_without_RPBE": [0.8, 0.7, 0.6]}}}, "in_rev-vdW-DF2": {"apart": {"MoO2Br2*": "Mo to 2 Mo and 2 Si; Br to 1 Mo (×2); O to 1 Si; O to 1 Mo", "SiH3*": "Si to 1 Mo and 1 Si; H to 1 Mo", "MoO2Br*": "Mo to 2 Mo and 2 Si; Br to 1 Mo; O to 1 Mo (×2)", "SiH3Br*": "Si to 1 Mo; H to 1 Mo; Br to 1 Mo"}, "along_the_path": {"before": {"eV_against_the_top_on_the_structures_mesh": -0.4, "parting_Mo1–Br2_Å": 2.94, "forming_Br2–Si6_Å": 4.61, "bonded": "Mo to 2 Mo and 2 Si; Br to 1 Mo (×2); O to 1 Mo; Si to 1 Mo and 2 Si; H to 1 Mo"}, "top": {"eV_against_the_top_on_the_structures_mesh": 0.0, "parting_Mo1–Br2_Å": 4.67, "forming_Br2–Si6_Å": 3.15, "bonded": "Mo to 2 Mo and 2 Si; Br to 1 Mo (×2); O to 1 Mo; Si to 1 Mo and 1 Si; H to 1 Mo"}, "after": {"eV_against_the_top_on_the_structures_mesh": -0.18, "parting_Mo1–Br2_Å": 5.02, "forming_Br2–Si6_Å": 2.63, "bonded": "Mo to 2 Mo and 2 Si; Br to 1 Mo (×2); O to 1 Mo; Si to 1 Mo; H to 1 Mo"}}, "at_the_top": {"bonds_to_the_slab_Å": {"Mo1–Si(s)": [2.46, 2.75], "Mo1–Mo(s)": [2.88, 3.25], "Br2–Mo(s)": [2.62], "Br3–Mo(s)": [2.73], "O4–Mo(s)": [2.02], "Si6–Mo(s)": [2.56], "Si6–Si(s)": [2.57], "H9–Mo(s)": [1.83]}, "own_bonds_Å": {"Mo1–Br3": 2.56, "Mo1–O4": 1.86, "Mo1–O5": 1.71, "Si6–H7": 1.49, "Si6–H8": 1.49, "Si6–H9": 1.65}, "bader_charge_e": -1.2, "bader_charges_e": {"Mo1": 1.49, "Br2": -0.49, "Br3": -0.47, "O4": -0.97, "O5": -0.79, "Si6": 1.8, "H7": -0.63, "H8": -0.62, "H9": -0.51}, "work_function_eV": {"clean": 4.45, "with_it": 5.03}, "d_band_centre_of_the_bonded_atoms_when_clean_eV": -0.11, "largest_move_of_a_slab_atom_Å": 0.19, "wavenumbers_cm-1": "60i 49 50 66 69 102 122 125 147 150 172 193 251 257 281 410 421 444 604 644 690 896 907 1306 1492 2144 2174", "structure_Å": "Mo1 0.00 0.00 2.11; Br2 -4.49 1.24 2.50; Br3 -0.42 2.46 2.66; O4 -0.92 -1.62 2.05; O5 1.48 -0.25 2.93; Si6 -7.51 0.38 2.19; H7 -6.71 -0.58 3.01; H8 -8.17 1.39 3.05; H9 -8.70 -0.65 1.69; Si(s) 1.22 0.03 -0.02; Si(s) -1.49 0.56 -0.12; Mo(s) 0.26 2.47 0.01; Mo(s) -0.60 -1.95 0.08; Mo(s) -4.02 1.00 -0.07; Si(s) -6.60 1.59 0.11; Mo(s) -8.29 -0.50 -0.09"}}, "run_times": ["a search for a fragment's poses with the learned potential PET-MAD (89 atoms): 1,295 s on 16 vCPUs (AMD EPYC).", "a search for a step's saddles with the learned potential PET-MAD (93 atoms): 1,480 s on 16 vCPUs (AMD EPYC).", "rev-vdW-DF2 search for a saddle and its ends in our DFT code, with the learned potential PET-MAD choosing the steps, 2 runs (93 atoms): 693 to 994 s each on 16 vCPUs (Intel Xeon).", "rev-vdW-DF2 relaxation of a slab in our DFT code (84 atoms): 23 s on 16 vCPUs (AMD EPYC).", "rev-vdW-DF2 single point on a slab in our DFT code, with a search for lower electronic states, 3 runs (84 to 93 atoms): 35 to 328 s each on 16 vCPUs (AMD EPYC, Intel Xeon).", "r²SCAN+rVV10 single point on a slab in our DFT code, with a search for lower electronic states, 2 runs (84 to 93 atoms): 251 to 316 s each on 16 vCPUs (Intel Xeon).", "optB88-vdW single point on a slab in our DFT code, with a search for lower electronic states, 2 runs (84 to 93 atoms): 52 to 63 s each on 16 vCPUs (AMD EPYC, Intel Xeon).", "RPBE single point on a slab in our DFT code, with a search for lower electronic states, 2 runs (84 to 93 atoms): 45 to 101 s each on 16 vCPUs (Intel Xeon).", "searches for saddles and their ends with a learned potential, and not DFT (93 atoms): 27 s on one shared H100.", "rev-vdW-DF2 force constants of an adsorbate by finite differences in our DFT code, 2 runs (93 atoms): 262 to 454 s each on 16 vCPUs (AMD EPYC)."]}